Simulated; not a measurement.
{"formula": "BiOBr", "space_group": "P4/nmm", "property": "the electronic and static permittivities, Born charges and optical vibrations at Γ", "method": {"name": "the dielectric response, starting from the crystal as relaxed in revPBE", "program": "our DFT code", "run_in": "revPBE", "as_run": ["Our DFT code calculated the response to a field and the vibrations at Γ by perturbation theory in revPBE, for the relaxed crystal."], "by_quantity": ["birefringence: revPBE, of the electrons alone, at long wavelengths; in size", "refractive index: revPBE, of the electrons alone, at long wavelengths"], "in_general": "Perturbation theory gives the electronic permittivity and, except in most magnets, the Born charges. Where it can't take the ground state's functional, another stands in. Harmonic vibrations give the ions' part. Against measurements, r²SCAN's electronic permittivity was typically 5% off (HSE06's 2%), at worst 31% high or 66% low, and the top frequency 3%. Across 120 crystals, r²SCAN's static permittivity was typically 4% off below 20, and 21% above. Our DFT code gives the electrons' response and force constants. A repeat uses VASP. Our own scripts take slopes where runs give only forces or Berry phases, impose symmetry and sum rules, find the modes, and apply Gonze and Lee's formulas."}, "notes": ["Our DFT code calculated the response to a field and the vibrations at Γ by perturbation theory in revPBE, for the relaxed crystal."], "caution": "Some of these results are doubtful; see the notes after them.", "values": {"electronic_permittivity": 4.52, "static_permittivity": 71.1, "refractive_index": 2.127, "birefringence": 0.727, "lowest_optical_vibration_at_Γ_in_cm⁻¹": 36, "highest_vibration_at_Γ_without_the_longitudinal_shift_in_cm⁻¹": 467, "highest_vibration_at_Γ_with_the_longitudinal_shift_in_cm⁻¹": 485}, "structure": {"origin_choice": 2, "cell": {"a": 3.975, "c": 11.207}, "sites": [["Bi", "2c", 0.25, 0.25, 0.1133], ["O", "2a", 0.75, 0.25, 0], ["Br", "2c", 0.25, 0.25, 0.74]], "relaxed_in": "revPBE", "starting_structure": "a measured one from the Crystallography Open Database"}, "notes_on_the_results": {"notes": ["Electronic permittivity ε∞, with the ions held: 5.48 in the plane of a and b and 2.61 along c, with a mean of 4.52. Well below the gap and above the vibrations, the mean gives a refractive index of 2.127, and the birefringence is 0.727, with the lower index for a field along c.", "Born charges in e, as means over directions: Bi +4.26 (principal values +1.60, +5.59 and +5.59), O −2.66 (principal values −3.47, −3.47 and −1.05), Br −1.60 (principal values −2.12, −2.12 and −0.55).", "Static permittivity, with the ions free and the cell held: 105 in the plane of a and b and 3.12 along c, with a mean of 71.1. Of the 66.6 that the ions add to the mean, 61.9 comes from the vibration at 36 cm⁻¹ (kinetic energy 71% Br and 29% Bi). The polar vibrations' mean frequency, weighted by what each adds and taken over inverse squares, is 37 cm⁻¹.", "Optical vibrations at Γ, without the longitudinal shift, in cm⁻¹: 36* (×2), 42 (×2), 65 (×2), 93, 111*, 154, 246* (×2), 353, 405 (×2), 467*. Those marked * are infrared-active. The lowest one's kinetic energy is 71% Br and 29% Bi, and the highest one's 94% O. With the field that a long polar wave brings, the highest frequency in any direction is 485 cm⁻¹."], "on_the_method": {"caveats": ["Its layers, chains or molecules are all but unbound in this functional, so its volume probably depends on where the relaxation stopped."]}}, "run_times": {"this_calculation": ["Our DFT code, revPBE DFPT Γ-point phonons, permittivity and Born charges with their ground state (6 atoms, 100 k-points, further k-points of its own for the field's response): 30 s on 4 vCPUs (Intel Xeon)."]}}